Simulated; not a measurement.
{"formula": "LaPtAlN", "space_group": "P4/nmm", "property": "plasma frequency and Fermi velocity", "method": {"name": "r²SCAN", "program": "The DFT code and BoltzTraP2 26.3.1", "known_error": "In our tests on 28 metals, its plasma frequencies missed the measured ones by 13% in the median and were mostly too high, most of all in the magnets Fe and FeSn, at 1.7 and 2.6 times the measured."}, "notes": ["BoltzTraP2 interpolated the bands from 147 irreducible k-points. The sums over the Fermi surface are at 300 K, without spin–orbit coupling. The plasma frequency is Drude's, unscreened. All electrons are taken to have one mean free path λ, which isn't calculated. Correlations that make electrons heavier are left out."], "structure": {"origin_choice": 2, "cell": {"a": 3.994, "c": 8.786}, "sites": [["La", "2c", 0.25, 0.25, 0.3543], ["Pt", "2a", 0.75, 0.25, 0], ["Al", "2c", 0.25, 0.25, 0.8357], ["N", "2c", 0.25, 0.25, 0.6242]], "relaxed_in": "r²SCAN", "starting_structure": "a calculated one from the Alexandria database"}, "values": {"plasma_frequency_eV": 4.33, "rms_fermi_velocity_1e5_m_per_s": 6.22, "resistivity_times_mean_free_path_1e-16_ohm_m2": 16.9, "lowest_plasma_frequency_eV": 4.3, "highest_plasma_frequency_eV": 4.35, "resistivity_times_mean_free_path_along_best_axis_1e-16_ohm_m2": 16.6, "resistivity_times_mean_free_path_along_worst_axis_1e-16_ohm_m2": 17.5}, "ground_state": {"method": "r²SCAN", "program": "dft", "energy_above_hull_meV_per_atom": 99, "magnetic_order": "none"}, "notes_on_the_results": {"notes": ["The plasma frequency is 4.35 eV in the ab plane and 4.30 along c, with a root mean square of 4.33. On their own k-mesh, these sums have 0.33 states per eV and atom at the Fermi level.", "The resistivity times λ is 16.6 × 10⁻¹⁶ Ω m² in the ab plane and 17.5 along c, with a harmonic mean of 16.9."]}, "run_times": {"this_property": ["r²SCAN single point with band energies, 2 runs (8 atoms, 294 k-points): 26 s (bands at 65 k-points) and 30 s (bands at 147 k-points) on 4 vCPUs (Intel Xeon).", "r²SCAN single point with band energies (8 atoms, 294 k-points, bands at 320 k-points): 9 s on 16 vCPUs (AMD EPYC).", "BoltzTraP2, band interpolation and Boltzmann transport, 2 runs (8 atoms, 5 bands): 6 s (65 irreducible k-points) and 6 s (147 irreducible k-points) on 4 vCPUs (Intel Xeon).", "Together these used 6.9 vCPU-minutes."]}}